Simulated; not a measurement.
{"material": "amorphous Ge₂₇S₂₈Te₂₄Se₂₁", "family": "infrared chalcogenide glasses", "design": {"base": "Ge", "second": "Te", "second_percent": 24, "third": "S", "third_percent": 28, "fourth": "Se", "fourth_percent": 21}, "nominal_atomic_percent": {"Ge": 27.0, "S": 28.0, "Se": 21.0, "Te": 24.0}, "method": "One cell of this glass, which learned potentials quenched from the melt and DFT then relaxed. One cell's values scatter about the glass's. The melts were cooled under a load, which was chosen to bring six trial glasses near their measured densities. So fast a quench leaves more disorder than a real glass has, and the composition may really crystallise or unmix. VASP then calculated the cells in r²SCAN+rVV10 at one k-point, without spin. A cell counts as relaxed if no force is over 0.15 eV/Å. A learned potential proposes how the ions follow a strain or a field, and directions in which it slides are pinned. That can leave one cell's modulus a fifth too high. The moduli are Voigt's averages, an upper bound. Neighbours are counted within 0.4 Å of the sum of their covalent radii but not across four-membered rings, and their means are over the atoms. The mean bond length averages each kind of bond's median. The formation energy is from the elements' crystals and molecules, whose runs had their own cutoff and k-meshes, with no correction. The electrons' responses are plain r²SCAN's. The spectrum is of independent electrons on a finer mesh, with the empty bands raised by HSE06's shift. Tauc's line is fitted where α is 100,000 to 400,000 per cm. The index is at 1550 nm, from that spectrum alone. The index leaves out the defects' absorption, below the Tauc gap or under 0.25 eV in r²SCAN. A nearly gapless cell's index can be a fifth from the others'.", "check_against_measurements": {"summary": "Against measurements on chalcogenide films and glasses, this method's mean error, and its root-mean-square error in a change, were: density 3% low and 4% (32 cases, and 1 with no value); Young's modulus 14% low and 20% (32 cases); index 7% high and 11% (18 cases); dielectric constant κ 4% high and 24% (8 cases, and 2 with no value); Tauc gap 22% low and 29% (27 cases). Over amorphous materials of all sorts, they were 1% high and 2% for 50 bond lengths, and 1% high and 13% for 53 coordination numbers. Between like materials the Tauc gap did no better than predicting no change. There were too few cases to judge dielectric constant κ. No formation energy or thermal conductivity was compared.", "properties": {"density": {"bar": "met", "least_change_taken_as_resolved": "10%"}, "Young's modulus": {"bar": "missed, with an error in a change of 20%, against a bar of 13% and 44% for predicting no change", "least_change_taken_as_resolved": "22%"}, "refractive index": {"bar": "missed, with an error in a change of 11%, against a bar of 3.5% and 22% for predicting no change", "least_change_taken_as_resolved": "13%"}, "mean bond length": {"bar": "missed, with an error in a change of 2.7% among films, against a bar of 2% and 22% for predicting no change", "least_change_taken_as_resolved": "4%"}, "mean coordination number": {"bar": "missed, with an error in a change of 13% (15% among films), against a bar of 10% and 69% for predicting no change", "least_change_taken_as_resolved": "17%"}}, "failed": {"Tauc gap, between like materials": "an error in a change of 29%, against a bar of 9% and 24% for predicting no change"}}, "atoms_in_the_cell": {"Ge": 27, "S": 28, "Se": 21, "Te": 24}, "density_g_per_cm3": 4.082, "youngs_modulus_gpa": 17.616, "mean_coordination": 2.56, "mean_bond_length_angstrom": 2.405, "formation_energy_ev_per_atom": -0.148, "static_dielectric_constant": 10.328, "refractive_index": 2.735, "tauc_gap_ev": 0.903, "bulk_modulus_gpa": 11.371, "shear_modulus_gpa": 7.093, "electronic_dielectric_constant": 7.128, "hse06_gap_between_levels_at_gamma_ev": 1.166, "failures": [], "structure_from_the_learned_potential": {"cubic_cell_side_angstrom": 14.379, "positions_angstrom": {"Ge": [[0.27, 13.299, 10.779], [6.321, 4.089, 13.375], [5.838, 1.421, 2.429], [1.904, 7.132, 5.586], [9.083, 11.316, 7.771], [7.689, 6.796, 4.366], [11.787, 13.43, 8.691], [7.072, 2.178, 5.742], [12.684, 3.736, 2.717], [3.447, 12.238, 4.798], [7.103, 8.297, 7.11], [5.058, 6.871, 13.059], [3.537, 14.275, 1.025], [9.945, 9.316, 5.052], [11.116, 4.559, 10.043], [14.234, 5.171, 8.361], [9.143, 2.488, 11.871], [11.411, 6.587, 0.878], [5.119, 1.27, 8.43], [9.25, 5.91, 12.611], [5.793, 13.486, 6.679], [12.374, 1.526, 10.968], [4.169, 6.224, 7.929], [13.841, 8.12, 0.019], [2.851, 3.688, 8.82], [12.396, 10.391, 7.147], [2.675, 8.287, 2.91]], "S": [[10.319, 6.537, 10.764], [0.952, 8.679, 4.274], [12.499, 8.311, 1.81], [6.114, 8.383, 5.182], [3.61, 4.35, 6.816], [7.5, 0.01, 5.488], [9.558, 7.391, 14.21], [9.327, 3.27, 9.789], [9.096, 11.327, 5.55], [11.999, 4.946, 8.057], [9.852, 3.942, 13.425], [14.106, 9.594, 8.297], [6.653, 2.764, 7.85], [5.314, 13.603, 2.289], [3.405, 5.544, 9.932], [5.453, 11.549, 5.812], [12.678, 3.697, 11.352], [12.628, 12.342, 10.484], [7.064, 5.786, 11.965], [4.218, 2.051, 0.959], [0.732, 3.126, 8.734], [3.844, 2.104, 10.011], [12.355, 1.201, 8.76], [12.164, 9.268, 5.238], [3.073, 8.037, 7.283], [4.025, 0.501, 6.629], [10.673, 9.967, 8.53], [14.264, 0.826, 11.896]], "Se": [[9.403, 13.426, 8.78], [1.598, 13.797, 2.285], [9.068, 3.393, 5.35], [13.019, 6.026, 13.605], [6.461, 6.437, 8.415], [12.765, 2.89, 4.979], [5.28, 2.773, 4.308], [1.81, 10.975, 6.252], [0.035, 5.776, 6.071], [12.686, 12.685, 6.647], [0.039, 5.346, 2.703], [6.127, 13.615, 9.067], [10.686, 5.034, 2.516], [6.835, 2.044, 12.25], [3.487, 6.319, 3.991], [1.519, 13.858, 8.877], [9.26, 7.449, 6.464], [10.511, 0.579, 12.147], [7.11, 10.204, 8.555], [1.557, 12.026, 12.377], [4.051, 4.705, 13.074]], "Te": [[8.143, 2.096, 1.613], [2.06, 8.068, 0.37], [4.264, 8.59, 11.284], [8.287, 10.276, 11.632], [8.365, 13.274, 0.031], [2.794, 11.698, 8.437], [10.751, 1.414, 5.241], [13.161, 10.004, 12.685], [3.438, 13.779, 12.813], [1.986, 3.752, 2.25], [8.988, 8.636, 2.82], [9.392, 10.748, 14.093], [0.94, 2.754, 14.317], [12.896, 1.85, 0.908], [6.956, 4.766, 1.442], [10.071, 13.944, 2.194], [5.844, 7.623, 0.962], [0.64, 6.738, 10.304], [4.154, 10.45, 2.81], [11.683, 11.732, 2.395], [1.627, 11.342, 1.477], [5.599, 10.752, 12.265], [12.804, 8.271, 9.916], [13.347, 12.169, 0.22]]}}, "structure_relaxed_by_dft": {"cubic_cell_side_angstrom": 14.555, "positions_angstrom": {"Ge": [[0.29, 13.472, 10.914], [6.478, 4.086, 13.526], [5.883, 1.395, 2.406], [1.918, 7.251, 5.682], [9.226, 11.44, 7.862], [7.692, 6.982, 4.445], [11.963, 13.558, 8.815], [7.107, 2.178, 5.748], [12.865, 3.811, 2.742], [3.388, 12.35, 4.954], [7.153, 8.494, 7.195], [5.228, 6.885, 13.22], [3.566, 14.461, 0.996], [10.047, 9.447, 5.114], [11.322, 4.577, 10.194], [14.442, 5.256, 8.488], [9.343, 2.509, 12.026], [11.528, 6.651, 0.893], [5.178, 1.319, 8.476], [9.443, 5.938, 12.785], [5.819, 13.662, 6.738], [12.546, 1.499, 11.083], [4.211, 6.351, 8.01], [13.954, 8.216, 0.047], [2.928, 3.784, 8.93], [12.521, 10.488, 7.24], [2.663, 8.402, 2.982]], "S": [[10.547, 6.56, 10.939], [0.935, 8.779, 4.356], [12.59, 8.401, 1.825], [6.149, 8.614, 5.275], [3.663, 4.454, 6.913], [7.541, 14.553, 5.525], [9.67, 7.437, 14.392], [9.506, 3.302, 9.934], [9.178, 11.45, 5.635], [12.203, 4.99, 8.196], [10.039, 3.959, 13.596], [14.254, 9.676, 8.364], [6.699, 2.824, 7.849], [5.336, 13.758, 2.252], [3.487, 5.655, 10.031], [5.453, 11.703, 5.906], [12.883, 3.683, 11.483], [12.828, 12.468, 10.596], [7.239, 5.79, 12.131], [4.302, 2.055, 0.906], [0.798, 3.222, 8.885], [3.922, 2.16, 10.085], [12.538, 1.158, 8.855], [12.273, 9.387, 5.306], [3.108, 8.172, 7.364], [4.048, 0.512, 6.711], [10.787, 10.031, 8.597], [14.442, 0.814, 12.04]], "Se": [[9.568, 13.54, 8.9], [1.629, 13.977, 2.259], [9.057, 3.482, 5.353], [13.161, 6.1, 13.815], [6.507, 6.622, 8.495], [12.805, 3.012, 5.028], [5.295, 2.728, 4.306], [1.802, 11.055, 6.46], [0.069, 5.869, 6.192], [12.782, 12.785, 6.734], [0.067, 5.401, 2.738], [6.215, 13.849, 9.12], [10.838, 5.103, 2.537], [7.033, 2.04, 12.425], [3.486, 6.427, 4.067], [1.574, 14.028, 9.015], [9.301, 7.592, 6.513], [10.668, 0.571, 12.294], [7.24, 10.373, 8.677], [1.582, 12.184, 12.502], [4.214, 4.71, 13.162]], "Te": [[8.247, 2.057, 1.681], [1.998, 8.249, 0.423], [4.371, 8.595, 11.475], [8.322, 10.587, 11.836], [8.58, 13.551, 0.022], [2.806, 11.85, 8.613], [10.789, 1.548, 5.225], [13.272, 10.078, 12.871], [3.451, 13.93, 12.96], [2.035, 3.848, 2.187], [9.054, 8.807, 2.883], [9.408, 10.918, 14.311], [0.901, 2.922, 14.453], [13.153, 1.857, 1.015], [7.085, 4.677, 1.446], [10.307, 14.094, 2.197], [5.895, 7.613, 0.966], [0.641, 6.86, 10.416], [4.159, 10.569, 2.932], [11.746, 11.776, 2.292], [1.699, 11.484, 1.503], [5.602, 10.804, 12.481], [12.987, 8.382, 10.04], [13.534, 12.209, 0.199]]}}, "run_times": ["melt and quench on a learned NEP in LAMMPS, and an anneal on PET-MAD-S 1.6, 6 runs (100 atoms): 1,032 to 1,595 s each on 4 vCPUs (AMD EPYC).", "r²SCAN+rVV10 relaxation in VASP, 6 runs (100 atoms): 429 to 2,620 s each on 16 vCPUs (AMD EPYC, Intel Xeon).", "r²SCAN response to a field in VASP, 3 runs (100 atoms): 2,627 to 3,498 s each on 16 vCPUs (AMD EPYC).", "r²SCAN+rVV10 force constants in VASP, 3 runs (100 atoms): 672 to 1,426 s each on 16 vCPUs (AMD EPYC).", "r²SCAN+rVV10 elastic constants in VASP, 6 runs (100 atoms): 1,003 to 1,670 s each on 16 vCPUs (AMD EPYC).", "HSE06 levels in VASP, 4 runs (100 atoms): 185 to 414 s each on 16 vCPUs (AMD EPYC).", "r²SCAN optical spectrum in VASP, 4 runs (100 atoms): 540 to 724 s each on 16 vCPUs (AMD EPYC).", "r²SCAN response to a field in VASP, with no result: 8,017 s on 16 vCPUs (AMD EPYC)."]}